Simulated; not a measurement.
{"reaction": "[Cu(H₂O)₄]⁺ + CHN₄⁻ ⇌ [Cu(CHN₄)(H₂O)₂] + 2 H₂O", "what": "Binding of CHN₄⁻, to give Cu(I) with 1 × tetrazolate, at a net charge of 0", "ligand": {"name": "tetrazolate", "as_a_neutral_molecule": "CH₂N₄", "SMILES_without_its_movable_protons,_and_with_its_donors_numbered": "c1[n-:1][n:2][n:3][n:4]1"}, "about": "An equilibrium in water at 25 °C and infinite dilution, of the sort that decides what wet etches, cleans and polishes dissolve and keep in solution. A complex here has one central atom, and is given in its lowest form found, with whatever number of bound waters that has. Ions and ligands are crossed to fill series, so many of these species would really precipitate, polymerise or react further, or form too slowly to be seen, and none of that is considered.", "series": ["Binding of CHN₄⁻, to give M(I) with 1 × tetrazolate, at a net charge of 0", "Binding of L, with a charge of −1, to give Cu(I) with 1 × L, at a net charge of 0", "Binding of CHN₄⁻, to give Cu(I) with n × tetrazolate, at a net charge of +1 − n"], "method": {"solvent": "There are two models of the water, both inside a continuum. The fuller one gives each solute 12 explicit outer waters, beyond any that are bound to its centre. The other has no outer waters. The continuum has no hydrogen bonds, and hydrates small or highly charged ions too weakly, so without outer waters a reaction that neutralises charge is often too favourable by many powers of ten.", "structures": "The learned potential OrbMol-v2, with a cheap continuum and corrections from DFT, searched the number of bound waters, the donors, the protons' places, the shape and the conformation. The lowest forms were then relaxed in B3LYP-D4 by PySCF, in C-PCM water with SMD's radii, with def2-SVP on H to F, def2-TZVP on heavier atoms (less the main groups' f functions), and diffuse functions on N, chalcogens and halogens. They were ranked by their free energy in ωB97M-V, the main method, less 8 kJ/mol for each bound water, which is our estimate of its gain from outer waters. The lowest was given outer waters, as were any close second and any likely form with one or two more bound waters, which may last only among outer ones. The lowest of those was then taken, by that method and the potential's vibrations, or by DFT's own where those were in doubt. It's used in every method. The model with no outer waters uses the form from which that cluster was begun, which needn't be its own lowest. Except under its clusters, a species is described below as it is with no outer waters.", "outer_waters": "The learned potential searched about 250 arrangements of the outer waters on that form, and B3LYP-D4 relaxed the whole of the likeliest cluster in which the solute keeps its protons and ligands. Its vibrations are from one-sided differences of DFT's forces, less the potential's estimate of their anharmonic error. A solute X has the chemical potential of X(H₂O)₁₂, less that of (H₂O)₁₂ at a twelfth of the liquid's concentration. One minimum so stands for the liquid's many arrangements. Bound waters may come off as it relaxes, which leaves more than 12 outer ones, and those further ones are subtracted at water's own chemical potential. The solute's conformation isn't searched again among the waters, so it may keep an inner hydrogen bond that they would really open. A free ligand, or an ion with only water's ligands, usually has the mean of two or three independent searches. Any CCSD(T) value with outer waters is ωB97M-V's, plus what CCSD(T) changes in the reaction without them, in which each proton is for this counted as H₃O⁺ less H₂O. There is none if a species has another form among the waters.", "free_energies": "All methods share the terms for nuclear motion: a rigid rotor with B3LYP-D4's unscaled harmonic vibrations, from differences of its forces, with Grimme's free-rotor entropy for modes under about 100 cm⁻¹. Small imaginary wavenumbers, which waters' nearly free turns often give, count as real. The terms include the spin's multiplicity and the symmetry number, which for a complex and its clusters is that of its donors on the nearest ideal polyhedron, halved if it's chiral and its ligand isn't. A linear complex has the whole molecule's, if that is larger. Other forms, conformers and orbital degeneracy aren't counted. Solutes are at 1 mol/L, and water is the pure liquid.", "energies": "Final energies are single points by PySCF, in the def2-TZVPD basis with density fitting, in SMD's continuum of water at 25 °C, with SMD18's radii for Br and I and at least 2 Å for each metal. Elements past Kr have def2's scalar-relativistic core potentials, and there is no other relativity, no spin–orbit coupling and no counterpoise correction. The second continuum is C-PCM, with 1.2 times the van der Waals radii (1.32 Å for H, and at least 2.4 Å for metals) and no surface tensions. The values in a vacuum are on the same structures. There most ions with two or more negative charges don't bind their last electrons, which only the basis holds in. CCSD(T) is a composite estimate of its basis limit in a vacuum, with ωB97M-V's solvation energy added: Hartree–Fock in quadruple zeta, MP2's correlation extrapolated from triple and quadruple zeta (both by PySCF), and Psi4's DLPNO-CCSD(T) less its local MP2 in triple zeta, with its normal cut-offs, but for a tight one on pairs and looser ones on triples. The bases are jun-cc-pV(n+d)Z for H, B to F and Al to Cl, cc-pwCVnZ for the d block, and aug-cc-pwCVnZ less its highest diffuse shell for the heavier p block, with core potentials from Cu on. The d block's outer cores and the heavier p block's d shells are correlated, and other cores are frozen. On 14 small reactions of ours, the local approximation was 0.014 eV (0.6% of their mean size) from canonical CCSD(T) on average, and at most 0.04 eV (3%), and bound every complex a little too weakly.", "water": "With outer waters, a water molecule's chemical potential is the step from (H₂O)₁₂ to (H₂O)₁₃, by the means of about 16 searches of each. Without them, it's that of one molecule in the continuum, at 55.34 mol/L.", "properties": "Charges, spins and Wiberg's bond orders are of ωB97M-V's orbitals in SMD, in intrinsic atomic orbitals that are built on the free atoms' Hartree–Fock orbitals. The frontier levels are that calculation's too, where the lowest empty one is often a diffuse state, and the dipole is about the centre of mass.", "tests": "Of 464 species that were searched again with twice the starts, 13 came out over 14 kJ/mol lower with outer waters, which is 2.5 powers of ten in a constant, and 13 as much higher. The largest fall was 25 kJ/mol. Of 925 searches of outer waters on ions that had several, 1 ended over 25 kJ/mol above their middle one, or the lower of two. Such a stray is left out, but wouldn't be noticed in a complex with a ligand, which nearly always has only one. In 189 reactions with no outer waters, ωB97M-V/def2-QZVPPD was 2.9 kJ/mol from the main method on average (4.2% of their free energies' mean size). In 189 reactions with no outer waters, ωB97M-V by Psi4 was 0.9 kJ/mol from the main method on average (1.3% of their free energies' mean size).", "runs": "The runs below include those on rival forms, whose warnings needn't apply to the forms that are used."}, "doubts": ["Some of these results are doubtful; see the notes after them."], "results": [{"model": "with 12 outer waters", "equation": "[Cu(H₂O)₄]⁺ + CHN₄⁻ ⇌ [Cu(CHN₄)(H₂O)₂] + 2 H₂O", "known_error": "Against 553 binding constants that were measured, or follow from measured constants, ωB97M-V's values with 12 outer waters were 2.5 powers of ten off on average (50% of their mean size), with a mean error of +1.8. The other methods' average misses were: PBE0-D3(BJ) 3.3, r²SCAN-D4 2.9, CCSD(T) 2.5 (on 131). Between like-charged cases that differ only in the ion or the ligand, the 2741 changes were off by 67% of their measured mean size, and 92% of the 1754 of a power of ten or more had the right sign. Within one oxidation state, the 2708 changes were off by 67% of their measured mean size, and 92% of the 1736 of a power of ten or more had the right sign. The check of ωB97M-V, whose marks were 2 powers of ten, 50% and 85%, was missed. For the 270 with a ligand that we class, like this one, as binding by one donor, the mean error was +0.3, with a standard deviation of 1.9. For the 47 with this case's charges, the mean error was +0.0, with a standard deviation of 2.1. For the 5 with this ion, the mean error was −1.1, with a standard deviation of 1.3. Too few have this ligand to give an error for those.", "scatter": "Independent searches of one solute's outer waters scatter by about 6 kJ/mol, which here is a standard deviation of about 1.4 in the value.", "log₁₀ K of binding": {"ωB97M-V": 4.4, "PBE0-D3(BJ)": 5.5, "r²SCAN-D4": 6.4, "CCSD(T)": 7.3}, "agreement": "The 4 methods agree in sign, and span 2.9, or 66% of ωB97M-V's value. They share the structures and the model of the water, whose errors aren't in that spread."}, {"model": "with no outer waters", "equation": "[Cu(H₂O)₄]⁺ + CHN₄⁻ ⇌ [Cu(CHN₄)(H₂O)₂] + 2 H₂O", "known_error": "Against 553 binding constants that were measured, or follow from measured constants, ωB97M-V's values with no outer waters were 9.3 powers of ten off on average (185% of their mean size), with a mean error of +9.3. The other methods' average misses were: PBE0-D3(BJ) 10.0, r²SCAN-D4 10.1, LC-ωPBE-D3(BJ) 10.4, CCSD(T) 9.1 (on 188). Between like-charged cases that differ only in the ion or the ligand, the 2741 changes were off by 121% of their measured mean size, and 93% of the 1754 of a power of ten or more had the right sign. Within one oxidation state, the 2708 changes were off by 120% of their measured mean size, and 93% of the 1736 of a power of ten or more had the right sign. The check of ωB97M-V, whose marks were 2 powers of ten, 50% and 85%, was missed. For the 270 with a ligand that we class, like this one, as binding by one donor, the mean error was +6.9, with a standard deviation of 5.1. For the 47 with this case's charges, the mean error was +7.4, with a standard deviation of 4.2. For the 5 with this ion, the mean error was +1.9, with a standard deviation of 2.8. Too few have this ligand to give an error for those.", "log₁₀ K of binding": {"ωB97M-V": 8.5, "PBE0-D3(BJ)": 10.1, "r²SCAN-D4": 11.0, "LC-ωPBE-D3(BJ)": 10.5, "CCSD(T)": 11.5}, "agreement": "The 5 methods agree in sign, and span 3.0, or 35% of ωB97M-V's value. They share the structures and the model of the water, whose errors aren't in that spread.", "in_another_continuum": {"ωB97M-V in C-PCM": 8.3}}], "free_energy's_parts_kJ_per_mol": {"ωB97M-V energy in a vacuum": -417.7, "ωB97M-V SMD solvation": 368.6, "B3LYP-D4 nuclear motion, with spin and symmetry": 0.3, "total with no outer waters": -48.8, "ωB97M-V change to the model with outer waters": 23.8, "total with 12 outer waters": -25.0}, "species": [{"species": "[Cu(H₂O)₄]⁺", "spin": "singlet", "coordination_number": 4, "shape": "tetrahedral", "bonds_to_the_centre": [{"donor": "H₂O", "B3LYP-D4_lengths_Å": [2.13, 2.135, 2.158, 2.171], "ωB97M-V_bond_orders": [0.12, 0.11, 0.1, 0.1]}], "ωB97M-V_charges_e": {"Cu": 0.76, "H₂O, on average": 0.06}, "most_positive_proton": {"on": "O", "ωB97M-V_charge_e": 0.43, "B3LYP-D4_bond_length_Å": 0.97}, "ωB97M-V_levels_eV": {"highest filled": -8.526, "lowest empty": 0.333}, "ωB97M-V_dipole_D": 4.19, "ωB97M-V_SMD_solvation_energy_kJ_per_mol": -285.2, "CCSD_T1_diagnostic": 0.0129, "B3LYP-D4_zero_point_energy_kJ_per_mol": 247.7, "symmetry_number": 12, "searched": {"relaxations by the learned potential": 264, "constitutions ranked by DFT": 9, "forms that DFT began to relax": 6}, "other_forms": [{"form": "[Cu(H₂O)₃]⁺", "spin": "singlet", "shape": "T-shaped", "donors": {"H₂O": 3}, "free_energy_above_it_with_no_outer_waters_kJ_per_mol": {"ωB97M-V": -3.2, "PBE0-D3(BJ)": -3.8, "r²SCAN-D4": -4.4, "LC-ωPBE-D3(BJ)": -6.5}}, {"form": "[Cu(H₂O)₂]⁺", "spin": "singlet", "shape": "linear", "donors": {"H₂O": 2}, "free_energy_above_it_with_no_outer_waters_kJ_per_mol": {"ωB97M-V": -0.9, "PBE0-D3(BJ)": -2.3, "r²SCAN-D4": 0.8, "LC-ωPBE-D3(BJ)": -6.2}}], "forms_compared_with_outer_waters": {"about": "Each is from its own search, and as DFT left it. Their free energies are by ωB97M-V and the learned potential's vibrations, and are unsure by about 10 kJ/mol. ", "forms": [{"form": "[Cu(H₂O)₄]⁺", "spin": "singlet", "shape": "tetrahedral", "donors": {"H₂O": 4}, "free_energy_kJ_per_mol": 0}, {"form": "[Cu(H₂O)₃]⁺", "spin": "singlet", "shape": "trigonal planar", "donors": {"H₂O": 3}, "free_energy_kJ_per_mol": 6}]}, "its_clusters_with_outer_waters": [{"hydrogen_bonds_given_to_the_outer_waters": 8, "hydrogen_bonds_taken_from_them": 4, "ωB97M-V_charge_on_them_e": 0.31, "B3LYP-D4_bonds_to_the_centre_Å": {"H₂O": [2.062, 2.175, 2.176, 2.201]}, "ωB97M-V_chemical_potential_less_that_with_no_outer_waters_kJ_per_mol": -1.8}, {"hydrogen_bonds_given_to_the_outer_waters": 8, "hydrogen_bonds_taken_from_them": 4, "ωB97M-V_charge_on_them_e": 0.32, "B3LYP-D4_bonds_to_the_centre_Å": {"H₂O": [2.064, 2.183, 2.183, 2.208]}, "ωB97M-V_chemical_potential_less_that_with_no_outer_waters_kJ_per_mol": -3.8}]}, {"species": "CHN₄⁻", "spin": "singlet", "ωB97M-V_most_negative_donor's_charge_e": -0.4, "ωB97M-V_levels_eV": {"highest filled": -9.619, "lowest empty": 1.725}, "ωB97M-V_dipole_D": 3.41, "ωB97M-V_SMD_solvation_energy_kJ_per_mol": -262.4, "CCSD_T1_diagnostic": 0.0133, "B3LYP-D4_zero_point_energy_kJ_per_mol": 88.4, "symmetry_number": 2, "searched": {"relaxations by the learned potential": 176, "constitutions ranked by DFT": 1, "forms that DFT began to relax": 1}, "its_clusters_with_outer_waters": [{"hydrogen_bonds_given_to_the_outer_waters": 0, "hydrogen_bonds_taken_from_them": 5, "ωB97M-V_charge_on_them_e": -0.38, "ωB97M-V_chemical_potential_less_that_with_no_outer_waters_kJ_per_mol": 1.8}, {"hydrogen_bonds_given_to_the_outer_waters": 0, "hydrogen_bonds_taken_from_them": 4, "ωB97M-V_charge_on_them_e": -0.37, "ωB97M-V_chemical_potential_less_that_with_no_outer_waters_kJ_per_mol": 0.1}, {"hydrogen_bonds_given_to_the_outer_waters": 0, "hydrogen_bonds_taken_from_them": 5, "ωB97M-V_charge_on_them_e": -0.38, "ωB97M-V_chemical_potential_less_that_with_no_outer_waters_kJ_per_mol": 2.8}]}, {"species": "[Cu(CHN₄)(H₂O)₂]", "spin": "singlet", "coordination_number": 3, "shape": "T-shaped", "opposite_each_other": ["H₂O and ring N (like atom 1) of CHN₄"], "bonds_to_the_centre": [{"donor": "ring N (like atom 1) of CHN₄", "B3LYP-D4_lengths_Å": [1.898], "ωB97M-V_bond_orders": [0.29]}, {"donor": "H₂O", "B3LYP-D4_lengths_Å": [1.943, 2.545], "ωB97M-V_bond_orders": [0.18, 0.04]}], "ωB97M-V_charges_e": {"Cu": 0.71, "CHN₄": -0.79, "H₂O, on average": 0.04}, "most_positive_proton": {"on": "O", "ωB97M-V_charge_e": 0.444, "B3LYP-D4_bond_length_Å": 0.972}, "ωB97M-V_levels_eV": {"highest filled": -9.024, "lowest empty": 0.622}, "ωB97M-V_dipole_D": 14.9, "ωB97M-V_SMD_solvation_energy_kJ_per_mol": -117.5, "CCSD_T1_diagnostic": 0.0167, "B3LYP-D4_zero_point_energy_kJ_per_mol": 222.1, "symmetry_number": 1, "searched": {"relaxations by the learned potential": 220, "constitutions ranked by DFT": 26, "forms that DFT began to relax": 9}, "other_forms": [{"form": "[Cu(CHN₄)(H₂O)]", "spin": "singlet", "shape": "linear", "donors": {"ring N (like atom 1) of CHN₄": 1, "H₂O": 1}, "free_energy_above_it_with_no_outer_waters_kJ_per_mol": {"ωB97M-V": -6.6, "PBE0-D3(BJ)": -5.9, "r²SCAN-D4": -1.8, "LC-ωPBE-D3(BJ)": -8.5}}], "B3LYP-D4_atoms_Å": "Cu 0.000 0.000 0.000; C -0.145 -1.613 2.522; N 0.356 -0.637 1.752; N 1.317 -0.049 2.490; N 1.383 -0.647 3.643; N 0.478 -1.637 3.699; H -0.947 -2.283 2.218; O 1.769 1.787 0.394; O -0.561 0.520 -1.786; H 1.899 1.318 1.248; H 2.562 1.582 -0.125; H 0.091 1.034 -2.292; H -0.846 -0.197 -2.377", "forms_compared_with_outer_waters": {"about": "Each is from its own search, and as DFT left it. Their free energies are by ωB97M-V and the learned potential's vibrations, and are unsure by about 10 kJ/mol. ", "forms": [{"form": "[Cu(CHN₄)(H₂O)₂]", "spin": "singlet", "shape": "T-shaped", "donors": {"ring N (like atom 1) of CHN₄": 1, "H₂O": 2}, "free_energy_kJ_per_mol": 0}, {"form": "[Cu(CHN₄)(H₂O)]", "spin": "singlet", "shape": "linear", "donors": {"ring N (like atom 1) of CHN₄": 1, "H₂O": 1}, "free_energy_kJ_per_mol": 8}]}, "its_clusters_with_outer_waters": [{"hydrogen_bonds_given_to_the_outer_waters": 4, "hydrogen_bonds_taken_from_them": 6, "ωB97M-V_charge_on_them_e": -0.08, "B3LYP-D4_bonds_to_the_centre_Å": {"ring N (like atom 1) of CHN₄": [1.918], "H₂O": [2.001, 2.214]}, "ωB97M-V_chemical_potential_less_that_with_no_outer_waters_kJ_per_mol": 4.5}], "the_first_cluster's_B3LYP-D4_atoms_Å": "Cu 0.000 0.000 0.000; C -0.354 -1.622 2.512; N 0.380 -0.921 1.639; N 1.609 -0.848 2.174; N 1.607 -1.475 3.318; N 0.396 -1.973 3.560; H -1.406 -1.864 2.381; O 2.554 1.881 2.008; O 0.352 0.280 -1.949; H 2.311 0.930 1.986; H 3.000 2.048 1.146; H -0.041 1.138 -2.250; H 1.337 0.318 -2.095; O -1.247 1.810 0.265; H -0.798 2.364 0.956; H -1.206 2.301 -0.583; O -1.218 2.427 -2.429; H -2.030 1.884 -2.626; H -1.205 3.157 -3.066; O -3.673 0.551 0.079; H -2.851 1.057 0.285; H -4.400 1.097 0.415; O 0.110 3.092 2.207; H 0.219 4.050 2.114; H 1.023 2.714 2.132; O 3.711 -1.382 0.184; H 3.036 -1.154 0.856; H 3.424 -0.912 -0.628; O 3.012 0.273 -2.025; H 3.398 1.044 -1.536; H 3.510 0.202 -2.853; O -0.175 -3.415 5.896; H 0.017 -2.889 5.078; H -0.316 -2.751 6.587; O -3.276 0.690 -2.684; H -2.738 -0.113 -2.872; H -3.508 0.614 -1.729; O 4.065 -1.234 4.643; H 3.163 -1.380 4.258; H 3.922 -1.151 5.597; O 4.036 2.140 -0.344; H 4.417 2.990 -0.611; H 4.778 1.613 0.061; O 4.905 1.138 3.442; H 4.077 1.503 3.061; H 4.620 0.312 3.900; O -1.514 -1.455 -3.064; H -0.742 -0.932 -2.751; H -1.315 -1.675 -3.987; O 5.728 0.417 0.880; H 5.094 -0.308 0.668; H 5.534 0.638 1.823"}], "notes_on_the_results": {"doubts": ["[Cu(CHN₄)(H₂O)₂]: It has an imaginary wavenumber of 122i cm⁻¹, which was counted as real, so it may not be a minimum."]}, "run_times": ["a search by a learned potential (OrbMol-v2, with a cheap continuum), with single points by B3LYP-D4 in C-PCM water in PySCF, 3 runs (3 to 16 atoms): 18 to 95 s each on 8 vCPUs (AMD EPYC).", "relaxation of the likeliest forms by B3LYP-D4 in C-PCM water, in PySCF, 3 runs (3 to 13 atoms): 17 to 305 s each on 4 vCPUs (AMD EPYC, Intel Xeon).", "a search by a learned potential (OrbMol-v2, with a cheap continuum), with single points and forces by B3LYP-D4 in C-PCM water in PySCF (13 atoms): 83 s on 8 vCPUs (AMD EPYC).", "vibrations by B3LYP-D4 in C-PCM water, in PySCF, 6 runs (3 to 13 atoms): 5 to 208 s each on 4 vCPUs (AMD EPYC).", "def2-TZVPD single points in PySCF, in four functionals in SMD water, and in ωB97M-V also in C-PCM and a vacuum, 9 runs (3 to 13 atoms): 11 to 311 s each on 4 vCPUs (AMD EPYC, Intel Xeon).", "a search of outer waters by a learned potential (OrbMol-v2, with a cheap continuum), 10 runs (42 to 52 atoms): 485 to 1,315 s each on 32 vCPUs (AMD EPYC, Intel Xeon).", "relaxation with outer waters by B3LYP-D4 in C-PCM water, in PySCF, 10 runs (42 to 52 atoms): 387 to 937 s each on 16 vCPUs (AMD EPYC, Intel Xeon).", "def2-TZVPD single points in PySCF, in three functionals in SMD water, 10 runs (42 to 52 atoms): 478 to 1,258 s each on 16 vCPUs (AMD EPYC, Intel Xeon).", "vibrations with outer waters by B3LYP-D4 in C-PCM water, in PySCF, 9 runs (42 to 52 atoms): 1,102 to 2,241 s each on 32 vCPUs (AMD EPYC).", "a search by a learned potential (OrbMol-v2, with a cheap continuum), with single points and forces by B3LYP-D4 in C-PCM water in PySCF (16 atoms): 239 s on 16 vCPUs (Intel Xeon).", "relaxation of the likeliest forms by B3LYP-D4 in C-PCM water, in PySCF, 2 runs (13 to 16 atoms): 238 to 405 s each on 8 vCPUs (Intel Xeon).", "vibrations by B3LYP-D4 in C-PCM water, in PySCF (13 atoms): 237 s on 16 vCPUs (AMD EPYC).", "a search for forms with more bound waters by a learned potential (OrbMol-v2, with a cheap continuum), with single points by B3LYP-D4 in C-PCM water in PySCF (16 atoms): 59 s on 8 vCPUs (AMD EPYC)."]}